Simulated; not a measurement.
{"formula": "Rb2BaNpO5", "space_group": "Immm", "property": "orbital make-up of the electronic states", "method": {"name": "r²SCAN+U (U = 1 eV on Np), with Löwdin's projections of the states", "program": "dft", "known_error": "We haven't tested it with a U on an f shell, and without a U another choice of orbitals often changes a share by 10 to 60% of itself, and typically moves a centre by 0.1 eV, or by 0.3 for an early metal's d and 0.7 for a metal's p."}, "notes": ["The DFT code projects the states on free atoms' orbitals, made orthogonal by Löwdin's method, and our own script averages over energy, so counts and shares are approximate.", "A shell's centre is the mean energy of the middle 80% of its filled states, over all its element's atoms, and its marks are the means around their 10% and 90% points. Its count includes its share of the bonds, so a formally empty shell has one too.", "What a shell has below the lowest energy that is counted, as in the 2s bands of N, O and F, is left out, so its count can be short.", "Energies are from the valence-band top, and states are counted down to −12 eV, or −17 for Rb 4p and Ba 5p. A shell may have gaps between its marks, so its centre is a mean and needn't be a level. Weight in a distant band can pull a mark far out, and the centre too.", "The U lowers the filled states of the shell that it acts on and raises the empty ones, so these figures depend on its size.", "In reality the 5f states of Np are much changed by spin–orbit coupling and by correlation, which are left out, so their figures are only a rough guide.", "The shares of the highest filled and the lowest empty state are means over any states that are degenerate with them. Those within 0.3 eV can differ, since a flatter band nearby can outweigh that state.", "The rest of the states lies in shells that aren't named, such as most elements' outer s, or in no orbital, as between the atoms. Most metals' empty p shells aren't projected on, so their neighbours' counts and shares take in part of that weight.", "The empty d shell of Ba is projected on for the shares, and not for the counts.", "The d shells of Ba and Np are wide enough to take in part of the neighbours' states, so their weight in the filled states can be too high.", "These states are calculated without spin–orbit coupling, which would split Ba 5p and Rb 4p.", "The remaining notes are on the crystal's structure and ground state.", "The ground state's moments on neptunium are the spins alone, without the orbital moments that spin–orbit coupling brings. The real moments on neptunium, and their order, may be quite different, or they may vanish.", "With spin–orbit coupling a gap in r²SCAN+U is usually too narrow, so it needn't be nearer the real one than the gap without.", "r²SCAN+U can choose the wrong magnetic order, or give one to a crystal that really has none."], "caution": "The crystal's structure or ground state is in some doubt; see the notes after the results.", "values": {"filled_shells": {"Rb 4p": {"electrons_per_atom": 5.9, "centre_eV": -9.96, "lower_mark_eV": -10.3, "upper_mark_eV": -9.8}, "Ba 5p": {"electrons_per_atom": 5.9, "centre_eV": -11.6, "lower_mark_eV": -11.8, "upper_mark_eV": -11.4}, "Np 6d": {"electrons_per_atom": 1.8, "centre_eV": -3.01, "lower_mark_eV": -5.6, "upper_mark_eV": -2.1}, "Np 5f": {"electrons_per_atom": 3.6, "centre_eV": -1.18, "lower_mark_eV": -2.5, "upper_mark_eV": -0.1}, "O 2p": {"electrons_per_atom": 4.8, "centre_eV": -1.8, "lower_mark_eV": -3.2, "upper_mark_eV": -0.4}}, "shares_within_0.3_eV_of_the_valence_band_top_percent": {"O 2p": 52, "Np 5f": 40, "Ba 5d": 1, "the rest": 6}, "shares_within_0.3_eV_of_the_conduction_band_bottom_percent": {"Np 5f": 84, "O 2p": 10, "Ba 5d": 2, "the rest": 3}, "shares_of_the_highest_filled_state_percent": {"O 2p": 79, "Np 5f": 11, "the rest": 9}, "shares_of_the_lowest_empty_state_percent": {"Np 5f": 88, "O 2p": 6, "Ba 5d": 3, "the rest": 3}}, "structure": {"cell": {"a": 4.274, "b": 6.085, "c": 13.387}, "sites": [["Rb", "4i", 0, 0, 0.2795], ["Ba", "2b", 0, 0.5, 0.5], ["Np", "2d", 0.5, 0, 0.5], ["O", "2c", 0.5, 0.5, 0], ["O", "8l", 0, 0.2597, 0.1046]], "relaxed_in": "r²SCAN+U (U = 1 eV on Np)", "starting_structure": "a calculated one from the Alexandria database"}, "ground_state": {"method": "r²SCAN+U", "program": "dft", "energy_above_hull_meV_per_atom": 4, "magnetic_order": "antiferromagnetic"}, "notes_on_the_results": {"notes": ["The highest energy at which Rb 4p holds most of the states is −9.67 eV, and the next band begins 5.40 eV above that. The highest energy at which Ba 5p holds most of the states is −11.37 eV, and the next band begins 0.95 eV above that.", "The remaining notes are on the crystal's structure and ground state.", "The electrons with a U may settle in several states, and this is the lowest that a search found in this cell."]}, "run_times": {"this_property": ["r²SCAN+U single point with density of states, 2 runs (18 atoms, 4×4×4 k-mesh, 648-point k-mesh for the density of states, spin-polarised): 44 to 53 s each on 16 vCPUs (AMD EPYC).", "Of these, the runs added for the analysis of the shells (methods run: r²SCAN+U) used 14 vCPU-minutes.", "Of these, the runs added for the analysis of the band edges (methods run: r²SCAN+U) used 12 vCPU-minutes.", "A calculation may also rest on runs that weren't added for it."]}}